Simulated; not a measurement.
{"formula": "La2Hf2O7", "space_group": "Fd-3m", "property": "point defect", "of": {"defect": "interstitial La"}, "method": {"name": "r²SCAN supercell at one k-point, searched from several starting structures in PBEsol, corrected for its size, and set against HSE06's band edges", "program": "VASP 6.6.1, with our DFT code for the band edges and the permittivity, and pydefect 0.10.1 for the correction", "known_error": "This sort of defect wasn't checked systematically, but donors' levels deeper than 0.1 eV were 0.4 eV from measured ones on average, and anion vacancies' 0.6 eV; formation energies were 0.5 eV off for Schottky and Frenkel pairs, nearly all in halides, and a like calculation of neutral oxygen vacancies was 0.8 eV off."}, "notes": ["Charges from +3 to −1 were calculated, in a supercell of 88 atoms whose images lie 10.8 Å apart. There, at one mean-value k-point, away from Γ, VASP relaxed eleven defect structures with PBEsol, and then, with r²SCAN, the best at each charge that the defect held. A relaxation stops, often at its first step in the second functional, once it is predicted to gain under 4 meV more in the first or 8 meV in the second, and that gain is counted. One that runs out of steps may have up to 50 meV left. The size correction (after Kumagai and Oba) uses a static permittivity of 27.", "Each charge's spin was chosen in PBEsol, at a k-point that splits degenerate levels, so a higher one may be the true one. Only its likeliest places were calculated, so a lower one may have been missed. Only the nearest neighbours are listed, so longer bonds may be left out. HSE06 often makes so wide a gap too narrow, by a few tenths of an eV or, in the widest, by over 2 eV, so levels may lie further from one edge or both than is given, and one just inside the true gap may be missed. The edges' error also passes into the formation energies of charged states, and of those with a shallow or localised carrier.", "The remaining notes are on the crystal's structure and ground state.", "The gap in r²SCAN is typically 20 to 30% too narrow, by our tests."], "caution": "Some of these results are doubtful; see the notes after them.", "structure": {"origin_choice": 2, "cell": {"a": 10.773}, "sites": [["La", "16c", 0, 0, 0], ["Hf", "16d", 0.5, 0.5, 0.5], ["O", "8a", 0.125, 0.125, 0.125], ["O", "48f", 0.42, 0.125, 0.125]], "relaxed_in": "r²SCAN", "starting_structure": "a calculated one from the Materials Project"}, "values": {"host_band_gap_eV": 5.98, "stable_charges": [3, 2, 1], "further_charges_may_be_stable": true, "transition_levels": [{"charges": "+3/+2", "above_valence_band_eV": 4.62, "below_conduction_band_eV": 1.36}, {"charges": "+2/+1", "above_valence_band_eV": null, "below_conduction_band_eV": null}], "formation_energy_with_fermi_level_at_valence_band_top_eV": {"+3": -8.13, "+2": -3.51, "+1": null}, "formation_energy_with_fermi_level_in_mid_gap_eV": 0.85, "growth_for_these_energies": {"favours_the_defect": "most", "chemical_potentials_from_elements_at_0_K_eV": {"La": -0.25}, "in_equilibrium_with": ["solid Hf₆O (structure by analogy)", "solid La₂O₃ from the Materials Project"]}, "opposite_growth": {"chemical_potentials_from_elements_at_0_K_eV": {"La": -8.11}, "in_equilibrium_with": ["O₂ gas at 1000 K and 1 bar", "solid HfO₂ from the Materials Project"], "adds_to_formation_energy_eV": 7.86}, "unpaired_electrons": {"+3": 0, "+2": 1, "+1": 2}, "capture_of_a_carrier": {"charge_before": 2, "captures": "hole", "zero_phonon_line_eV": 4.62, "relaxation_energy_eV": 0.68, "mean_phonon_energy_meV": 65, "huang_rhys_factor": 10.5, "classical_barrier_to_nonradiative_capture_eV": 5.74, "emission_peak_if_radiative_eV": 3.94, "emission_width_at_300_K_eV": 0.54}}, "ground_state": {"method": "r²SCAN", "program": "our DFT code", "energy_above_hull_meV_per_atom": 0, "magnetic_order": "none"}, "notes_on_the_results": {"notes": ["Aligned by the mean electrostatic potential, HSE06's valence-band top lies 0.73 eV below r²SCAN's, and its conduction-band bottom 0.39 eV above r²SCAN's, whose gap is 4.86 eV with the supercell's settings. These values leave out spin–orbit coupling, which narrows the ground state's gap by 0.06 eV. Unless it is said below, a deep level stays put while those edges move, so its depth changes by that edge's shift.", "At a charge of +3, it has 7 O at 2.31 to 2.51 Å. At a charge of +2, with one unpaired electron and 69% of the atoms' spin on three La, it has 7 O at 2.33 to 2.59 Å. At a charge of +1, with two unpaired electrons and 36% of the atoms' spin on one La, it has 7 O at 2.39 to 2.61 Å. At a charge of 0, with one unpaired electron and 58% of the atoms' spin on two La, it has 7 O at 2.41 to 2.66 Å and 2 Hf at 2.89 Å. At a charge of −1, it has 7 O at 2.45 to 2.64 Å and 3 Hf at 2.88 Å.", "From its element at 0 K, whatever else that would form, it costs 0.25 eV less.", "At a charge of +2 the defect can capture a hole from the valence-band top, which frees 4.62 eV. The atoms then move, by 1.6 amu^½ Å in mass-weighted distance, and give 0.68 eV to phonons, so the emission peaks at 3.94 eV. Of that relaxation, 0.35 eV is the correction for the cell's size, mostly for the ions' polarisation beyond it. The motion and its forces are only those within the cell. By the forces that set off that motion, the phonons' mean energy is 65 meV, and so the Huang–Rhys factor is 10. That makes the band 0.49 eV wide at half its height in the cold, and 0.54 eV at 300 K. The two states' parabolas cross 5.7 eV up, which is the classical barrier to capture without light. Any error in HSE06's gap passes into these energies. Stiff modes rule the phonons' mean energy, so the Huang–Rhys factor is a lower bound. The hole is taken from its band's edge, though by this method it first traps itself in this crystal, by 0.57 eV, which would lower the zero-phonon line by as much. In our tests in GaN, this method's emission peaks were 0.15 to 0.9 eV too low.", "Where La has a partly filled d or f shell, its levels are less sure, since r²SCAN misplaces such a shell. Much of the conduction-band bottom lies on La, whose 4f levels r²SCAN misplaces, so the defect's levels are less sure than usual.", "At a charge of +1 the electron settles on La, whose empty 4f levels r²SCAN puts too low, so that charge's energy and levels aren't settled. Whether a charge more negative than +1 is stable isn't known, since that turns on an energy that this method can't give.", "These numbers aren't settled, and are only for information. With the Fermi level at the valence-band top, the formation energy came out at 1.12 eV at a charge of +1, 6.25 eV at 0 and 11.46 eV at −1. Counted from the valence-band top, the runs put the level (+2/+1) at 4.63 eV, the level (+1/0) at 5.13 eV and the level (0/−1) at 5.20 eV.", "O₂ is taken as no richer than at 1000 K and 1 bar, and all else is at 0 K. With the Fermi level less than 2.71 eV above the valence-band top its energy is below zero, so it would form until it had pushed the Fermi level back.", "The remaining notes are on the crystal's structure and ground state.", "Learned potentials relaxed some other structures of this formula and put them higher, and DFT didn't calculate them, so one may still be lower."]}, "run_times": {"this_property": ["Our DFT code, HSE06 single point with band energies (22 atoms, 16 k-points, bands at 1 k-point): 55 s on 16 vCPUs (AMD EPYC).", "Our DFT code, r²SCAN single point with band energies (22 atoms, 4×4×4 k-mesh, bands at 4 k-points): 9 s on 4 vCPUs (AMD EPYC).", "Our DFT code, r²SCAN DFPT Γ-point phonons, permittivity and Born charges with their ground state (22 atoms, 3×3×3 k-mesh, further k-points of its own for the field's response): 45 s on 16 vCPUs (AMD EPYC).", "pydefect, finite-size charge corrections, 16 runs: 2 to 4 s each on 4 vCPUs, summing to 43 s.", "Its runs, timed or not, include those on the perfect crystal, and any on an element, but not those behind its hull of competing phases."]}}